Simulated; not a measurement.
{"formula": "Rh2Al5", "space_group": "P6_3/mmc", "property": "electron–phonon coupling and superconductivity", "method": {"name": "Harmonic phonons and their coupling to the electrons by linear response in r²SCAN, without spin–orbit coupling, and then the isotropic Eliashberg equations, with an assumed μ* of 0.13, the conventional value (arXiv:cond-mat/9604124), which we take at the phonons' root mean square energy", "program": "dft", "known_error": "In our tests on 39 superconductors it gave 0.3 to 5.5 times the measured transition temperature, and typically 1.3 times, on 20 its λ was typically 1.5 times the value inferred from experiment, and a few metals that hardly superconduct, or don't, got transitions of up to 12 K."}, "notes": ["The mesh of phonons stands for a supercell 16 Å wide. The electrons' smearing of 0.4 eV, with which the phonons were calculated, can hide a weak charge-density wave. For the sums over the Fermi surface, the phonons and their coupling were interpolated onto a much denser mesh.", "A transition temperature of zero means that none was found down to 0.1 K."], "structure": {"cell": {"a": 7.898, "c": 7.838}, "sites": [["Rh", "2c", "1/3", "2/3", 0.25], ["Rh", "6h", 0.8703, 0.7406, 0.25], ["Al", "2a", 0, 0, 0], ["Al", "6h", 0.5282, 0.0564, 0.25], ["Al", "12k", 0.192, 0.384, 0.0596]], "relaxed_in": "r²SCAN", "starting_structure": "a calculated one from the Materials Project"}, "values": {"electron_phonon_coupling_lambda": 0.13, "lambda_by_the_element_that_moves": {"Rh": 0.05, "Al": 0.08}, "three_lowest_branches_share_of_lambda_percent": 7, "most_strongly_coupled_share_of_the_zone_that_gives_half_of_lambda_percent": 43, "superconducting_temperature_K": 0.0, "superconducting_temperature_at_other_mu_star_K": {"0.10": 0, "0.16": 0}, "superconducting_temperature_anisotropic_K": 0.0, "sommerfeld_coefficient_with_phonon_enhancement_mJ_per_K2_per_mol_of_formula_units": 1.6, "states_of_both_spins_at_fermi_level_per_eV_per_atom": 0.09, "plasma_energy_eV": 2.5, "root_mean_square_fermi_speed_1e6_m_per_s": 0.66, "coupling_weighted_logarithmic_mean_phonon_energy_meV": 22, "coupling_weighted_root_mean_square_phonon_energy_meV": 26, "lambda_times_mean_square_phonon_energy_meV2": 87, "phonon_energy_below_which_half_of_lambda_lies_meV": 22, "highest_phonon_energy_meV": 56}, "ground_state": {"method": "r²SCAN", "program": "dft", "energy_above_hull_meV_per_atom": 0, "magnetic_order": "none"}, "notes_on_the_results": {"notes": ["With an eighth of the points on the mesh for the Fermi surface, λ comes out within 1%. The full mesh's density of states is within 3% of the converged one. The phonons' own mesh wasn't refined."]}, "run_times": {"this_property": ["r²SCAN single point (28 atoms, 3×3×3 k-mesh): 14 s on 4 vCPUs (Intel Xeon).", "r²SCAN single point (28 atoms, 7×7×7 k-mesh): 12 s on 16 vCPUs (Intel Xeon).", "r²SCAN relaxation (28 atoms, 5×5×5 k-mesh, 3 steps): 20 s on 16 vCPUs (Intel Xeon).", "r²SCAN DFPT electron–phonon coupling with its ground state, Boltzmann resistivity and Eliashberg equations (28 atoms, 4×4×4 k-mesh, 2×2×2 q-mesh, 12×12×12 fine k- and q-mesh): 58 min on 60 vCPUs (Intel Xeon).", "Together these used 58 vCPU-hours."]}}